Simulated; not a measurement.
{"formula": "Ag2CdSiS4", "space_group": "I-42m", "property": "lattice thermal conductivity", "of": {"temperature_K": 600}, "method": {"name": "the phonons' Boltzmann equation with three-phonon, four-phonon and isotope scattering, and wave-like tunnelling between branches, on forces from r²SCAN", "program": "The DFT code, phono3py 4.13 and FourPhonon 1.3, with our own scripts for the force constants", "known_error": "In our tests near 300 K, some in PBEsol, crystals that were too anharmonic for this method or had imaginary modes came out at 0.3 to 4 times the measured value."}, "notes": ["The crystal is taken as perfectly ordered, and any mixing of its elements on one kind of site, as in a solid solution, would usually lower the conductivity, and greatly if their masses differ widely.", "Wavevectors q are in the reciprocal axes of the conventional cell.", "The remaining notes are on the crystal's structure and ground state.", "r²SCAN puts Cu's and Ag's filled d levels too high, so such a compound's gap is typically 0.6 to 1.1 eV too narrow, and can close."], "caution": "Some of these results are doubtful; see the notes after them.", "structure": {"cell": {"a": 5.548, "c": 11.576}, "sites": [["Ag", "4d", 0, 0.5, 0.25], ["Cd", "2a", 0, 0, 0], ["Si", "2b", 0, 0, 0.5], ["S", "8i", 0.2173, 0.2173, 0.3884]], "relaxed_in": "r²SCAN", "starting_structure": "a calculated one, made by putting other elements into a structure from the Materials Project or the Crystallography Open Database and relaxing it with the learned potential PET-OMat"}, "values": {"conductivity_W_per_m_K": null}, "ground_state": {"method": "r²SCAN", "program": "dft", "energy_above_hull_meV_per_atom": 14, "magnetic_order": "none"}, "notes_on_the_results": {"notes": ["The conductivity isn't settled, since at 600 K the calculated widths of its phonons are on average 15.1% of their frequencies, counting none as over 100%, and we trust this perturbation theory only up to 8%. Without four-phonon scattering, whose calculated rates are unsure once they are so high, the mean width would be 9.4%. The fitted force constants give no imaginary phonon.", "The solution itself came to 0.44 W/(m K), as a mean over directions. That and the figures below may be far off, and count as no values. In our tests, crystals that were too anharmonic mostly came out at 0.4 to 0.9 times their measured conductivities, but CuI at 4 times. The force constants were fitted to the forces in 140 randomly displaced supercells, with Born charges found by perturbation theory with r²SCAN.", "By direction, the solution came to 0.47 W/(m K) in the plane of a and b, and 0.37 along c.", "The heat capacity is 1.80 MJ/(m³ K). In displacements as large as classical thermal motion's, the cubic forces are 30% of the harmonic ones. The strongest bonds set that figure, which says little of a loosely held atom. Over all the modes, most of which carry little heat, the phonons' widths are on average 15.1% of their frequencies, and would be 9.4% without four-phonon scattering. Four-phonon collisions make 44% of the scattering of those that carry the heat.", "Half of the heat is carried by phonons below 27 cm⁻¹, and nine tenths below 171, in a spectrum that reaches 534 and whose widest gap runs from 388 to 474. Half is carried by free paths of over 3.9 nm, in modes that hold 0.56% of the heat capacity. Half is carried by phonons that are faster than 1.4 km/s, and half by those that live longer than 1.9 ps. These medians follow whichever modes still carry the heat, so more scattering can raise them.", "By frequency, in steps of 50 cm⁻¹ from zero, the shares of the heat are 71, 18, 1, 2, 3 and 2%, with 4% above 300. By branch, counted from the lowest at each wavevector, the first 6 carry 16, 32, 17, 2, 4 and 3%, and the other 18 together 26%.", "These are the 8 modes with the largest shares of the heat on this mesh of 1,210 wavevectors, each with its number of equivalent wavevectors, its frequency, speed and lifetime, and their joint share: branch 2 at q = (1/11, 0, 0), ×4, 12 cm⁻¹, 2.1 km/s, 24 ps, 7.3%; branch 3 at q = (0, 0, 1/5), ×2, 24 cm⁻¹, 4.0 km/s, 7.9 ps, 4.9%; branch 3 at q = (1/11, 0, 0), ×4, 22 cm⁻¹, 3.7 km/s, 4.5 ps, 4.3%; branch 2 at q = (1/11, 1/11, 0), ×4, 19 cm⁻¹, 2.3 km/s, 10 ps, 3.3%; branch 1 at q = (1/11, 0, 1/5), ×8, 12 cm⁻¹, 1.4 km/s, 12 ps, 3.0%; branch 2 at q = (1/11, 0, 1/5), ×8, 18 cm⁻¹, 1.9 km/s, 6.8 ps, 3.0%; branch 1 at q = (1/11, 0, 0), ×4, 10 cm⁻¹, 1.6 km/s, 15 ps, 2.8%; branch 1 at q = (1/11, 1/11, 0), ×4, 12 cm⁻¹, 1.4 km/s, 20 ps, 2.5%. The modes nearest Γ also stand for the longer waves that the mesh misses, so their shares, and those of the lowest frequencies, depend on the mesh. The four-phonon rates are sampled at random, so the lifetime and share of a mode that is scattered mostly that way can be far off.", "It would be 43% higher without four-phonon scattering, the same with one isotope of each element, and the same by relaxation times, which treat every collision as resisting the flow. Tunnelling between modes gives 55% of it, or 0.24 W/(m K), which is left out of the shares of the heat above. Our own correction for the longest sound waves, which phono3py's mesh samples poorly, gives 7% of the conductivity. In grains of 100 nm, whose walls scatter every phonon, it is 0.42 W/(m K), or 95% as much. Of the heat in those grains, tunnelling aside, half is carried below 32 cm⁻¹ and nine tenths below 181, and the lowest three branches carry 61%. With the bulk crystal's tunnelling, the conductivity within such a grain is 0.45 W/(m K) along a, 0.45 along b and 0.35 along c. Tunnelling isn't calculated again for the mean values without four-phonon scattering, with one isotope of each element and in grains, but is held at 0.24 W/(m K).", "By the fitted force constants, the lowest optical mode at Γ is 36 cm⁻¹, moving the atoms mostly perpendicular to c, with 47% of its kinetic energy on Ag, 40% on Cd and 13% on S; and the lowest mode of the waves that double the cell, at q = (1/2, 0, 1/2), is 27 cm⁻¹, with 70% of its kinetic energy on Ag, 17% on Cd and 13% on S. Under 40 cm⁻¹ the fit can be off by tens of cm⁻¹, and can hide a weak instability.", "At 600 K its phonons are strongly damped. Heat then also shifts their frequencies, which is left out, and can change the value by a third or more.", "A separate calculation of its harmonic spectrum, by frozen waves, found no imaginary mode at its own wavevectors.", "The remaining notes are on the crystal's structure and ground state.", "The crystal lies 14 meV per atom above another structure of this formula, one built by analogy with a form of Li₂CdSiS₄, in space group Pmn2_1."]}, "run_times": {"this_property": ["Drawing of randomly displaced supercells: 2 s on 4 vCPUs (AMD EPYC).", "r²SCAN single point, 66 runs: from 8 s (40 atoms, 9 k-points) to 21 s (40 atoms, 24 k-points) on 16 vCPUs (AMD EPYC), summing to 14 min.", "r²SCAN single point, 78 runs: from 15 s (24 atoms, 12 k-points) to 36 s (32 atoms, 12 k-points) on 4 vCPUs (AMD EPYC), summing to 33 min.", "r²SCAN DFPT permittivity and Born charges with their ground state (8 atoms, 75 k-points, further k-points of its own for the field's response): 55 s on 4 vCPUs (AMD EPYC).", "phono3py and FourPhonon, phonon Boltzmann transport with three-phonon scattering and randomly sampled four-phonon processes, after a fit of force constants to given forces (8 atoms, 1,210 three-phonon q-points): 3.2 min on 16 vCPUs (AMD EPYC).", "Together these used 6.8 vCPU-hours."]}}